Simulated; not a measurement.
{"formula": "Ca2AcNbN4", "space_group": "Pmn2_1", "property": "spin–orbit splittings at the band edges", "method": {"name": "r²SCAN with spin–orbit coupling", "program": "dft", "known_error": "In our tests on 11 semiconductors with no atom heavier than tellurium, r²SCAN's split-off energies were typically 5% under the measured ones (in Carrier and Wei, arXiv:cond-mat/0403409), while its gaps are usually too narrow, and its spin splittings have had only one test against measurement (Sakano et al., arXiv:1205.3005)."}, "notes": ["The bands, and so the gap, were made self-consistent with spin–orbit coupling, with no atom moved.", "Coordinates of k are in the reciprocal axes of the conventional cell.", "The remaining notes are on the crystal's structure and ground state.", "The gap in r²SCAN is typically 20 to 30% too narrow, by our tests."], "structure": {"cell": {"a": 7.766, "b": 6.732, "c": 5.607}, "sites": [["Ca", "4b", 0.247, 0.1638, 0], ["Ac", "2a", 0, 0.3532, 0.4949], ["Nb", "2a", 0, 0.6872, 0.0223], ["N", "2a", 0, 0.3951, 0.9676], ["N", "2a", 0, 0.6978, 0.3653], ["N", "4b", 0.2145, 0.8199, 0.9238]], "relaxed_in": "r²SCAN", "starting_structure": "a calculated one from the Alexandria database"}, "values": {"r²SCAN_gap_without_the_coupling_eV": 2.44, "r²SCAN_gap_with_the_coupling_eV": 2.37, "valence_top_at": "near k = (0.07, 0.5, 0)", "conduction_bottom_at": "near k = (0, 0.01, 0)", "valence_spin_splitting_meV": 57, "valence_spin_splitting_coefficient_α_eV_Å": 0.52, "conduction_spin_splitting_meV": 1, "conduction_spin_splitting_coefficient_α_eV_Å": 0.09}, "ground_state": {"method": "r²SCAN", "program": "dft", "energy_above_hull_meV_per_atom": 0, "magnetic_order": "none"}, "notes_on_the_results": {"notes": ["Without the coupling, neither edge is a threefold level that lies clear of the other bands, so no split-off energy is given.", "Spins at the valence edge: the band's two branches lie 57 meV apart. The edge lies 0.055 Å⁻¹ from the zone-boundary point k = (0, 0.5, 0), where time reversal makes them meet, and 14 meV higher than the band there. Near that point they part by 2αk, with a linear coefficient α of 0.52 eV Å along [1 0 0] and next to nothing across it. The spins keep mostly to one axis, along [0 1 0]. Their component along it makes up 100% of their squared length, with each direction of k weighted by its splitting squared. Rashba's pattern makes up 47% of the spins' squared length, with the same weights.", "Spins at the conduction edge: the band's two branches lie 1.3 meV apart. The edge lies 0.010 Å⁻¹ from Γ, where time reversal makes them meet, and under 1 meV lower than the band there. Near Γ they part by 2αk, with a linear coefficient α of 0.09 eV Å along [1 0 0], 0.07 along [0 1 0], and next to nothing at right angles to both. The spins circle round the point at right angles to k, in Rashba's pattern. Their component along any one axis makes up at most 64% of their squared length, with each direction of k weighted by its splitting squared. Rashba's pattern makes up 98% of the spins' squared length, with the same weights."]}, "run_times": {"this_property": ["r²SCAN+SOC single point with band energies (16 atoms, 36 k-points, with a search for the band edges over many further k-points): 4.5 min on 16 vCPUs (Intel Xeon)."]}}